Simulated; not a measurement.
{"series": "Loss of X from ZrHX3 as a radical, in the gas", "what_changes": "the ligand X", "about": "These values are gathered from the members' own records, and the series may have further members that aren't given here. A pair of members is compared in the methods that have both. The methods disagree on it if two put it in opposite orders, each by more than any stated margin, and it's otherwise too close to tell if one is within that margin. Signs are counted likewise. A percentage is null where the mean size is within the margin. Agreement between methods doesn't show that they're right.", "quantities": [{"quantity": "the reaction's enthalpy at 298 K, in kJ/mol", "methods_and_checks": ["Single points, in Gaussian bases, on PBE0-D3(BJ) structures, with shared vibrational and spin–orbit terms. CCSD(T) is in a triple-zeta basis, with MP2's correction to quadruple zeta. A member may never have been made. The check that follows covers only the members that are marked as within it. On 30 measured transition metals' bond enthalpies (nearly all to F, Cl or methyl, and none of them to Zr or Hf), ωB97M-V is off by a mean of 18 kJ/mol (4.8%), and passes the marks that were set beforehand."], "members": [{"member": "ZrHCl3 (X = Cl)", "ωB97M-V": 494.4, "PBE0-D3(BJ)": 493.1, "r²SCAN-D4": 501.0, "ωB97M(2)": 494.0, "CCSD(T)": 492.1}, {"member": "ZrH(NMe2)3 (X = NMe2, dimethylamido)", "ωB97M-V": 384.3, "PBE0-D3(BJ)": 366.6, "r²SCAN-D4": 357.0, "ωB97M(2)": 390.7, "CCSD(T)": 392.1}, {"member": "ZrH(OMe)3 (X = OMe, methoxo)", "ωB97M-V": 492.4, "PBE0-D3(BJ)": 476.8, "r²SCAN-D4": 474.2, "ωB97M(2)": 498.7, "CCSD(T)": 503.8}], "agreement": {"margin": 4.0, "all methods": {"on_each_member's_sign": {"agree": 3, "disagree": 0}, "on_each_pair's_order": {"agree": 2, "disagree": 1}}, "PBE0-D3(BJ) against ωB97M-V": {"on_each_member's_sign": {"agree": 3, "disagree": 0}, "on_each_pair's_order": {"agree": 2, "disagree": 0, "too_close_to_tell": 1}, "mean_difference": -11.5, "mean_absolute_difference_as_percent_of_the_mean_size": 2.5, "mean_absolute_difference_in_changes_between_members_as_percent_of_their_mean_size": 14.9}, "r²SCAN-D4 against ωB97M-V": {"on_each_member's_sign": {"agree": 3, "disagree": 0}, "on_each_pair's_order": {"agree": 2, "disagree": 0, "too_close_to_tell": 1}, "mean_difference": -13.0, "mean_absolute_difference_as_percent_of_the_mean_size": 3.8, "mean_absolute_difference_in_changes_between_members_as_percent_of_their_mean_size": 30.8}, "ωB97M(2) against ωB97M-V": {"on_each_member's_sign": {"agree": 3, "disagree": 0}, "on_each_pair's_order": {"agree": 2, "disagree": 0, "too_close_to_tell": 1}, "mean_difference": 4.1, "mean_absolute_difference_as_percent_of_the_mean_size": 1.0, "mean_absolute_difference_in_changes_between_members_as_percent_of_their_mean_size": 6.2}, "CCSD(T) against ωB97M-V": {"on_each_member's_sign": {"agree": 3, "disagree": 0}, "on_each_pair's_order": {"agree": 2, "disagree": 0, "too_close_to_tell": 1}, "mean_difference": 5.63, "mean_absolute_difference_as_percent_of_the_mean_size": 1.6, "mean_absolute_difference_in_changes_between_members_as_percent_of_their_mean_size": 12.4}}}, {"quantity": "the length of the bond that breaks, in Å", "methods_and_checks": ["Relaxed in PBE0-D3(BJ), in the DFT code. On 33 measured gas-phase bond lengths, PBE0-D3(BJ) is off by a mean of 0.009 Å (0.5%), and passes the marks that were set beforehand."], "members": [{"member": "ZrHCl3 (X = Cl)", "PBE0-D3(BJ)": 2.316}, {"member": "ZrH(NMe2)3 (X = NMe2, dimethylamido)", "PBE0-D3(BJ)": 2.029}, {"member": "ZrH(OMe)3 (X = OMe, methoxo)", "PBE0-D3(BJ)": 1.913}]}]}